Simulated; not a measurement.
{"formula": "TiP2S8", "space_group": "P-4n2", "property": "lattice thermal conductivity", "of": {"temperature_K": 600}, "method": {"name": "the phonons' Boltzmann equation with three-phonon, four-phonon and isotope scattering, and wave-like tunnelling between branches, on forces from r²SCAN+rVV10", "program": "The DFT code, phono3py 4.13 and FourPhonon 1.3, with our own scripts for the force constants", "known_error": "In our test of r²SCAN near 300 K on 7 crystals with such strongly damped phonons, it was typically a factor of 1.4 from the measured value, and mostly too low."}, "notes": ["The crystal is taken as perfectly ordered, and any mixing of its elements on one kind of site, as in a solid solution, would usually lower the conductivity, and greatly if their masses differ widely.", "The conductivity is a mean over directions, for the perfect lattice as it is at 0 K, whether or not that survives to this temperature.", "The force constants were fitted to the forces in 36 randomly displaced supercells, with Born charges found by perturbation theory with r²SCAN.", "The strongest bonds set the cubic forces' share, which says little of a loosely held atom.", "The carriers' medians are weighted by the heat that each mode carries, and that of the free path needn't be the product of the other two. These medians follow whichever modes still carry the heat, so more scattering can raise them.", "Branches are counted from the lowest at each wavevector.", "The phonons' mesh has 63 wavevectors, and a listed mode's share of the heat is that of all its equivalent wavevectors together. The modes nearest Γ also stand for the longer waves that the mesh misses, so their shares, and those of the lowest frequencies, depend on the mesh. The four-phonon rates are sampled at random, so the lifetime and share of a mode that is scattered mostly that way can be far off.", "Tunnelling between branches is in the conductivity, and is left out of the shares of the heat and of the medians.", "An element's sites are numbered in the order in which the structure lists them.", "Wavevectors q are in the reciprocal axes of the conventional cell.", "The remaining notes are on the crystal's structure and ground state.", "The gap in r²SCAN+rVV10 is typically 20 to 30% too narrow, by our tests."], "caution": "Some of these results are doubtful; see the notes after them.", "structure": {"cell": {"a": 12.166, "c": 7.138}, "sites": [["Ti", "4f", 0.0921, 0.4079, 0.25], ["P", "8i", 0.0735, 0.1726, 0.0767], ["S", "8i", 0.0089, 0.7779, 0.3008], ["S", "8i", 0.0217, 0.8548, 0.834], ["S", "8i", 0.0578, 0.5599, 0.4803], ["S", "8i", 0.1835, 0.2861, 0.003]], "relaxed_in": "r²SCAN+rVV10", "starting_structure": "a guess, made by putting other elements into another crystal's structure, and relaxing or resizing it with learned potentials"}, "values": {"conductivity_W_per_m_K": 0.83, "conductivity_by_axis_W_per_m_K": {"a": 0.98, "b": 0.98, "c": 0.51}, "isotopically_pure_conductivity_W_per_m_K": 0.85, "conductivity_in_100_nm_grains_W_per_m_K": 0.75, "conductivity_by_axis_within_one_100_nm_grain_W_per_m_K": {"a": 0.9, "b": 0.9, "c": 0.46}, "frequency_below_which_heat_is_carried_in_100_nm_grains_cm-1": {"50%": 40, "90%": 90}, "percent_of_heat_by_the_lowest_three_branches_in_100_nm_grains": 39, "lattice_thermal_diffusivity_mm2_per_s": 0.5, "isochoric_heat_capacity_MJ_per_m3_K": 1.64, "heat_carriers": {"median_free_path_nm": 13, "median_speed_km_per_s": 1.8, "median_lifetime_ps": 5.3, "percent_of_heat_capacity_that_carries_half_the_heat": 0.66}, "frequency_below_which_heat_is_carried_cm-1": {"50%": 39, "90%": 82}, "percent_of_heat_by_frequency_cm-1": {"0 to 20": 25, "20 to 40": 28, "40 to 60": 30, "60 to 80": 7, "80 to 100": 3, "100 to 120": 3, "over 120": 4}, "percent_of_heat_by_branch": {"1": 24, "2": 9, "3": 8, "4": 4, "5": 31, "6": 4, "7 to 132": 20}, "modes_that_carry_the_most_heat": [{"branch": 5, "at": "q = (1/3, 0, 1/7)", "equivalent_wavevectors": 8, "frequency_cm-1": 42, "speed_km_per_s": 3.5, "lifetime_ps": 5.3, "percent_of_heat": 10.8}, {"branch": 5, "at": "q = (1/3, 0, 0)", "equivalent_wavevectors": 4, "frequency_cm-1": 40, "speed_km_per_s": 3.7, "lifetime_ps": 7.0, "percent_of_heat": 10.7}, {"branch": 1, "at": "q = (1/3, 0, 0)", "equivalent_wavevectors": 4, "frequency_cm-1": 10, "speed_km_per_s": 2.0, "lifetime_ps": 21, "percent_of_heat": 9.4}, {"branch": 1, "at": "q = (1/3, 0, 1/7)", "equivalent_wavevectors": 8, "frequency_cm-1": 18, "speed_km_per_s": 1.8, "lifetime_ps": 9.2, "percent_of_heat": 4.9}, {"branch": 5, "at": "q = (1/3, 1/3, 1/7)", "equivalent_wavevectors": 8, "frequency_cm-1": 40, "speed_km_per_s": 2.5, "lifetime_ps": 3.9, "percent_of_heat": 3.8}, {"branch": 1, "at": "q = (1/3, 1/3, 1/7)", "equivalent_wavevectors": 8, "frequency_cm-1": 23, "speed_km_per_s": 1.9, "lifetime_ps": 7.0, "percent_of_heat": 3.8}, {"branch": 5, "at": "q = (1/3, 1/3, 0)", "equivalent_wavevectors": 4, "frequency_cm-1": 38, "speed_km_per_s": 3.1, "lifetime_ps": 4.4, "percent_of_heat": 3.8}, {"branch": 6, "at": "q = (1/3, 0, 2/7)", "equivalent_wavevectors": 8, "frequency_cm-1": 46, "speed_km_per_s": 2.4, "lifetime_ps": 4.6, "percent_of_heat": 3.3}], "heat_capacity_weighted_anharmonic_linewidth_percent_of_frequency": 4.9, "cubic_forces_at_classical_thermal_displacements_percent_of_harmonic": 23, "four_phonon_percent_of_heat_carrying_phonons_scattering": 22, "tunnelling_percent_of_conductivity": 41}, "ground_state": {"method": "r²SCAN+rVV10", "program": "dft", "energy_above_hull_meV_per_atom": 0, "magnetic_order": "none"}, "notes_on_the_results": {"notes": ["The conductivity would be 19% higher without four-phonon scattering, and unchanged in the relaxation-time approximation.", "Our own correction for the longest sound waves, which phono3py's mesh samples poorly, gives 13% of the conductivity.", "The grains' walls are taken to scatter every phonon. The conductivity in grains includes 0.34 W/(m K) of tunnelling, which was calculated again with the walls' scattering added to the modes' widths. The values by axis within one grain include tunnelling.", "Tunnelling isn't calculated again for the mean values without four-phonon scattering and with one isotope of each element, but is held at 0.34 W/(m K).", "By the fitted force constants, the lowest optical mode at Γ is 20 cm⁻¹, with 78% of its kinetic energy on S (24% on S4 and 19% on S1) and 13% on P; and the lowest mode of the waves that double the cell, at X, is 19 cm⁻¹, with 74% of its kinetic energy on S (20% on S3 and 20% on S1), 15% on P and 11% on Ti. Under 40 cm⁻¹ the fit can be off by tens of cm⁻¹, and can hide a weak instability. A mode can be low because its atoms are heavy, so these shares needn't show which atom is held most loosely.", "At 600 K its phonons are strongly damped. Heat then also shifts their frequencies, which is left out, and can change the value by a third or more.", "In its harmonic spectrum, by frozen waves, a mode at Γ or on the zone's boundary is too soft, beside the calculation's noise, to be sure of its frequency or that it's real."]}, "run_times": {"this_property": ["Drawing of randomly displaced supercells: 4 s on 4 vCPUs (AMD EPYC).", "r²SCAN+rVV10 single point, 40 runs: from 21 s (220 atoms, 1 k-point) to 5.0 min (220 atoms, 2×2×2 k-mesh) on 16 vCPUs (Intel Xeon), summing to 41 min.", "r²SCAN DFPT permittivity and Born charges with their ground state (44 atoms, 24 k-points, further k-points of its own for the field's response): 2.3 min on 16 vCPUs (Intel Xeon).", "phono3py and FourPhonon, phonon Boltzmann transport with three-phonon scattering and randomly sampled four-phonon processes, after a fit of force constants to given forces (44 atoms, 63 three-phonon q-points): 6.0 min on 16 vCPUs (AMD EPYC).", "Together these used 13 vCPU-hours."]}}